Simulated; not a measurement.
{"formula": "BaV13O18", "space_group": "P-1", "property": "orbital make-up of the electronic states", "method": {"name": "r²SCAN+U (U = 1 eV on V), with Löwdin's projections of the states", "program": "our DFT code", "known_error": "In our tests on eleven compounds of Cr to Ni, VASP's U, which acts on other orbitals than our DFT code's, gave the d states 1 to 9 points more of the valence edge, in one made the lowest empty state another band's, and moved the d states' centre up by up to 0.4 eV and the anion's p down by up to 0.6 in the five where those were compared, while another choice of orbitals often changes a share by 10 to 60% of itself."}, "notes": ["Our DFT code projects the states on free atoms' orbitals, made orthogonal by Löwdin's method, and our own script averages over energy, so counts and shares are approximate.", "A shell's centre is the mean energy of the middle 80% of its filled states, over all its element's atoms, and its marks are the means around their 10% and 90% points. Its count includes its share of the bonds, so a formally empty shell has one too.", "What a shell has below the lowest energy that is counted, as in the 2s bands of N, O and F, is left out, so its count can be short.", "Energies are from the valence-band top, and states are counted down to −12 eV, or −17 for Ba 5p. A shell may have gaps between its marks, so its centre is a mean and needn't be a level. Weight in a distant band can pull a mark far out, and the centre too.", "The U lowers the filled states of the shell that it acts on and raises the empty ones, so these figures depend on its size.", "The shares of the highest filled and the lowest empty state are means over any states that are degenerate with them. Those within 0.3 eV can differ, since a flatter band nearby can outweigh that state.", "The rest of the states lies in shells that aren't named, such as most elements' outer s, or in no orbital, as between the atoms. Most metals' empty p shells aren't projected on, so their neighbours' counts and shares take in part of that weight.", "The empty d shell of Ba is projected on for the shares, and not for the counts.", "The d shell of Ba is wide enough to take in part of the neighbours' states, so its weight in the filled states can be too high.", "These states are calculated without spin–orbit coupling, which would split Ba 5p.", "The remaining notes are on the crystal's structure and ground state.", "In our tests on oxides, the gap in r²SCAN with a U missed measured ones by 0.5 eV on average, and was about as often too wide as too narrow.", "r²SCAN+U can choose the wrong magnetic order, or give one to a crystal that really has none."], "caution": "The crystal's structure or ground state is in some doubt; see the notes after the results.", "structure": {"cell": {"a": 7.195, "b": 7.802, "c": 7.73, "alpha": 110.71, "beta": 108.38, "gamma": 106.69}, "sites": [["Ba", "1a", 0, 0, 0], ["V", "1d", 0.5, 0, 0], ["V", "2i", 0.0841, 0.5104, 0.1934], ["V", "2i", 0.1203, 0.2005, 0.6872], ["V", "2i", 0.2353, 0.5807, 0.6406], ["V", "2i", 0.347, 0.9432, 0.5776], ["V", "2i", 0.3892, 0.6302, 0.0415], ["V", "2i", 0.435, 0.3019, 0.5047], ["O", "2i", 0.0604, 0.6711, 0.4547], ["O", "2i", 0.1002, 0.3652, 0.9314], ["O", "2i", 0.154, 0.0504, 0.4315], ["O", "2i", 0.2078, 0.7372, 0.8922], ["O", "2i", 0.278, 0.439, 0.3854], ["O", "2i", 0.3266, 0.1059, 0.8401], ["O", "2i", 0.3782, 0.7809, 0.3181], ["O", "2i", 0.3959, 0.4448, 0.7723], ["O", "2i", 0.4788, 0.1636, 0.2577]], "relaxed_in": "r²SCAN+U (U = 1 eV on V)", "starting_structure": "a calculated one from the Materials Project"}, "values": {"filled_shells": {"Ba 5p": {"electrons_per_atom": 5.9, "centre_eV": -13.11, "lower_mark_eV": -13.2, "upper_mark_eV": -12.6}, "V 3d": {"electrons_per_atom": 3.3, "centre_eV": -2.37, "lower_mark_eV": -6.3, "upper_mark_eV": -0.2}, "O 2p": {"electrons_per_atom": 5.1, "centre_eV": -5.15, "lower_mark_eV": -6.8, "upper_mark_eV": -3.2}}, "shares_within_0.3_eV_of_the_valence_band_top_percent": {"V 3d": 82, "O 2p": 16, "the rest": 2}, "shares_within_0.3_eV_of_the_conduction_band_bottom_percent": {"V 3d": 84, "O 2p": 14, "the rest": 1}, "shares_of_the_highest_filled_state_percent": {"V 3d": 84, "O 2p": 15, "the rest": 1}, "shares_of_the_lowest_empty_state_percent": {"V 3d": 84, "O 2p": 14, "the rest": 1}}, "ground_state": {"method": "r²SCAN+U", "program": "our DFT code", "energy_above_hull_meV_per_atom": 0, "magnetic_order": "antiferromagnetic"}, "notes_on_the_results": {"notes": ["The highest energy at which Ba 5p holds most of the states is −13.02 eV, and the next band begins 5.25 eV above that.", "The remaining notes are on the crystal's structure and ground state.", "The electrons with a U may settle in several states, and this is the lowest that a search found in this cell."]}, "run_times": {"this_property": ["Our DFT code, r²SCAN+U single point with density of states, 2 runs (64 atoms, 4×4×4 k-mesh, 7×7×7 k-mesh for the density of states, spin-polarised): 35 to 41 min each on 16 vCPUs (AMD EPYC).", "Of these, the runs added for the analysis of the shells (methods run: r²SCAN+U) used 11 vCPU-hours.", "Of these, the runs added for the analysis of the band edges (methods run: r²SCAN+U) used 9.2 vCPU-hours.", "A calculation may also rest on runs that weren't added for it."]}}